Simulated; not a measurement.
{"formula": "C7H16F3NO3S", "space_group": "P-1", "property": "band gap under pressure", "method": {"name": "r²SCAN+rVV10, from cells of slightly less and more volume with the shape and atoms relaxed, at 0 K", "program": "dft", "known_error": "In our tests of r²SCAN on nine mostly stiff crystals without moments, the gap's dE/d ln V was on average 1.0 eV from the measured one and its dE/dP 7 meV per GPa, though a soft crystal's error per GPa can be many times that."}, "notes": ["Its molecules, chains or layers are only weakly bound to one another, so the modulus, and any slope per GPa, is rough.", "The remaining notes are on the crystal's structure and ground state.", "In a crystal of molecules, the gap in r²SCAN+rVV10 was typically 35 to 45% narrower than by G₀W₀ in our tests."], "structure": {"cell": {"a": 7.663, "b": 8.558, "c": 8.741, "alpha": 89.52, "beta": 93.59, "gamma": 90.39}, "sites": [["C", "2i", 0.1142, 0.2513, 0.2335], ["C", "2i", 0.218, 0.3997, 0.7462], ["C", "2i", 0.2189, 0.7899, 0.3855], ["C", "2i", 0.2534, 0.7483, 0.1029], ["C", "2i", 0.2842, 0.1212, 0.8306], ["C", "2i", 0.3377, 0.8066, 0.2534], ["C", "2i", 0.355, 0.2855, 0.8111], ["H", "2i", 0.1111, 0.4053, 0.8225], ["H", "2i", 0.1013, 0.8591, 0.3617], ["H", "2i", 0.1315, 0.8113, 0.0787], ["H", "2i", 0.1755, 0.1242, 0.905], ["H", "2i", 0.1644, 0.3626, 0.6334], ["H", "2i", 0.1803, 0.6679, 0.4008], ["H", "2i", 0.2366, 0.0734, 0.7199], ["H", "2i", 0.222, 0.6238, 0.1103], ["H", "2i", 0.2729, 0.517, 0.7351], ["H", "2i", 0.2835, 0.8324, 0.4921], ["H", "2i", 0.335, 0.7679, 0.0067], ["H", "2i", 0.3821, 0.0421, 0.8828], ["H", "2i", 0.379, 0.928, 0.2426], ["H", "2i", 0.4125, 0.328, 0.9203], ["H", "2i", 0.4465, 0.2387, 0.5996], ["H", "2i", 0.4644, 0.6019, 0.3202], ["O", "2i", 0.3507, 0.1428, 0.4311], ["O", "2i", 0.367, 0.4176, 0.3609], ["O", "2i", 0.4407, 0.2173, 0.1761], ["N", "2i", 0.499, 0.2842, 0.7019], ["S", "2i", 0.345, 0.2577, 0.3071], ["F", "2i", 0.0073, 0.2886, 0.3422], ["F", "2i", 0.0702, 0.1082, 0.1824], ["F", "2i", 0.0873, 0.3524, 0.1162]], "relaxed_in": "r²SCAN+rVV10", "starting_structure": "a measured one from the Crystallography Open Database"}, "values": {"gap_slope_with_pressure_meV_per_GPa": 292, "gap_slope_with_log_volume_eV": -2.91, "least_direct_gap_slope_with_log_volume_eV": -2.99, "hydrostatic_bulk_modulus_GPa": 10.0}, "ground_state": {"method": "r²SCAN+rVV10", "program": "dft", "energy_above_hull_meV_per_atom": 180, "band_gap_eV": 6.63, "magnetic_order": "none"}, "notes_on_the_results": {"notes": ["With 2% less and more volume (steps of 0.02 in ln V), and the shape and atoms relaxed, the pressure changes by +0.22 and −0.18 GPa, which is a bulk modulus of 10.0 GPa. Each 1% of volume changes a by 0.37%, b by 0.36% and c by 0.28%, and the angles too.", "The r²SCAN+rVV10 gap changes by +58 meV when squeezed and by −58 meV when stretched, so dE/d ln V is −2.91 eV and dE/dP is 291.9 meV per GPa.", "The least direct gap changes by +60 meV when squeezed and by −60 meV when stretched, so its dE/d ln V is −2.99 eV and its dE/dP is 300.2 meV per GPa.", "The remaining notes are on the crystal's structure and ground state.", "Its volume ends 8% smaller than in the measured structure from which it began. The calculation leaves out thermal and zero-point expansion."]}, "run_times": {"this_property": ["r²SCAN+rVV10 relaxation in a fixed cell, 11 runs (62 atoms, 72 k-points): from 42 s (1 step) to 1.8 min (8 steps) on 16 vCPUs (Intel Xeon), summing to 15 min.", "r²SCAN+rVV10 single point with band energies, 3 runs (62 atoms, 16 k-points, bands at 56 k-points): 21 to 24 s each on 16 vCPUs (Intel Xeon), summing to 69 s.", "Together these used 4.3 vCPU-hours."]}}